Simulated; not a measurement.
{"formula": "PbThI6", "space_group": "P-31c", "property": "band gap", "method": {"name": "HSE06, without phonons or spin–orbit coupling, but for the values that name the coupling", "program": "dft", "known_error": "In our tests on ten halides of Tl or Pb, HSE06 without spin–orbit coupling missed the measured gap by 0.3 eV on average, either way."}, "notes": ["The change that spin–orbit coupling makes to the gap is from HSE06 made self-consistent with it.", "In our tests on five halides of Tl or Pb, HSE06's gap with the coupling was 0.4 to 1.0 eV narrower than the measured one.", "The remaining notes are on the crystal's structure and ground state.", "A real form can lie above another if it is made at high pressure or temperature. DFT can also misrank two forms, as r²SCAN puts rutile above anatase, and hcp Co above bcc."], "caution": "The crystal's structure or ground state is in some doubt; see the notes after the results.", "structure": {"cell": {"a": 7.624, "c": 14.1}, "sites": [["Pb", "2b", 0, 0, 0], ["Th", "2c", "1/3", "2/3", 0.25], ["I", "12i", -0.0087, 0.3456, 0.1267]], "relaxed_in": "r²SCAN+rVV10", "starting_structure": "a calculated one from the Materials Project"}, "values": {"band_gap_eV": 2.94, "gap_type": "indirect", "valence_top_at": "Γ", "conduction_bottom_at": "M", "least_direct_gap_eV": 3.21, "least_direct_gap_at": "M", "band_gap_with_spin_orbit_eV": 2.37, "least_direct_gap_with_spin_orbit_eV": 2.52}, "ground_state": {"method": "r²SCAN+rVV10", "program": "dft", "energy_above_hull_meV_per_atom": 49, "band_gap_eV": 2.64, "band_gap_with_spin_orbit_eV": 2.07, "magnetic_order": "none"}, "notes_on_the_results": {"notes": ["The remaining notes are on the crystal's structure and ground state.", "The crystal lies 49 meV per atom above another structure of this formula, one from our own calculations in space group P2_1/m."]}, "run_times": {"this_property": ["HSE06 single point with band energies (16 atoms, 18 k-points, bands at 4 k-points): 41 s on 32 vCPUs (AMD EPYC).", "HSE06 single point with band energies (16 atoms, 12 k-points, bands at 1 k-point): 25 s on 16 vCPUs (AMD EPYC).", "HSE06+SOC single point with band energies (16 atoms, 12 k-points, bands at 1 k-point): 2.2 min on 32 vCPUs (AMD EPYC).", "Together these used 1.7 vCPU-hours."]}}